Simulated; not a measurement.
{"formula": "CaCrMnC2", "space_group": "I-4m2", "property": "relaxed structure and formation energy", "method": {"name": "r²SCAN", "program": "dft", "known_error": "On magnetic metals in our tests, it missed measured formation enthalpies by 0.08 eV per atom and volumes by 2% on average. Its competing phases and elements may have used any of our builds. Put on one zero, their energies agreed within 0.13 meV per atom in nine of ten, but about one magnetic run in fifty ended in another state."}, "notes": ["A learned potential took the relaxation's first steps, and DFT finished it. No distortion of lower symmetry was looked for, except any that an order of spins or orbitals brings, so the crystal may be unstable against one.", "The hull is built from a list of measured and predicted phases of these elements, in the same method. Most of those were relaxed by a learned potential and then loosely by DFT, which in a few left the potential's cell as it was.", "In our tests the cohesive energies of 22 transition metals missed by 0.4 eV per atom on average, and a compound carries its elements' errors in proportion.", "The states at the Fermi level are averaged over about 0.1 eV.", "Our list of phases has no other structure of this formula, so none was compared.", "r²SCAN puts the magnetic metals Cr, Fe and Co too low in energy beside many of their compounds, so one that has been made can seem unstable, most of all where that element is among its competing phases. In our tests, the formation energies of CoSb, Co₂P, Zr₂Co, HfCo₂, FeGe, FeSi and Cr₃Si lay about 0.1 to 0.2 eV per atom above measured ones, but those of Pt's alloys with Cr or Fe (CrPt₃, FePt, FePt₃ and Fe₃Pt) lay about as far below.", "r²SCAN can give a metal moments that are too large, or that the real one lacks, and can choose the wrong order."], "caution": "Some of these results are doubtful; see the notes after them.", "structure": {"cell": {"a": 3.542, "c": 10.335}, "sites": [["Ca", "2a", 0, 0, 0], ["Cr", "2c", 0, 0.5, 0.25], ["Mn", "2d", 0, 0.5, 0.75], ["C", "4e", 0, 0, 0.3354]], "relaxed_in": "r²SCAN", "before_relaxation": {"source": "a calculated one from the Alexandria database", "space_group": "I-4m2", "cell": {"a": 3.579, "c": 10.099}, "sites": [["Ca", "2a", 0, 0, 0], ["Cr", "2c", 0, 0.5, 0.25], ["Mn", "2d", 0, 0.5, 0.75], ["C", "4e", 0, 0, 0.3251]]}}, "values": {"formation_energy_eV_per_atom": -0.057, "energy_above_hull_meV_per_atom": 106, "cohesive_energy_eV_per_atom": 4.86, "band_gap_eV": 0.0, "states_at_fermi_level_per_eV_per_atom": 0.33, "unenhanced_sommerfeld_coefficient_mJ_per_K2_per_mol_of_atoms": 0.78, "density_g_per_cm3": 4.38, "volume_Å3_per_atom": 12.97, "magnetic_order": "antiferromagnetic", "kind_of_order_is_decided_in_this_method": false, "net_moment_μB_per_formula_unit": 0.0, "dimensions_of_bonding": 3, "is_polar": false, "nearest_neighbours_Å": {"Cr–C": 1.98, "Mn–C": 1.98, "Ca–C": 3.03}, "neighbours": {"Ca": "8 C at 3.03 Å, 4 Cr at 3.13 Å and 4 Mn at 3.13 Å [CaC₈ cube; 2 more C at 3.47 Å]", "Cr": "4 C at 1.98 Å, 4 Mn at 2.50 Å and 4 Ca at 3.13 Å [CrC₄ tetrahedron, angles 101 to 127°]", "Mn": "4 C at 1.98 Å, 4 Cr at 2.50 Å and 4 Ca at 3.13 Å [MnC₄ tetrahedron, angles 101 to 127°]", "C": "2 Cr at 1.98 Å, 2 Mn at 1.98 Å and 4 Ca at 3.03 Å"}, "shortest_distances_of_other_pairs_Å": {"Ca–Ca": 3.54, "Cr–Cr": 3.54, "Mn–Mn": 3.54}, "lowest_mixture_of_other_formulas": [{"formula": "Ca2C3", "space_group": "C2/m", "share_of_atoms": 0.5, "formation_energy_eV_per_atom": -0.28, "structure_is_from": "our own calculations"}, {"formula": "Mn2C", "space_group": "Pnnm", "share_of_atoms": 0.3, "formation_energy_eV_per_atom": -0.077, "structure_is_by_analogy": true}, {"formula": "Cr", "share_of_atoms": 0.2}], "energy_above_that_mixture_meV_per_atom": 106}, "notes_on_the_results": {"notes": ["Through its 8 C, Ca shares faces with 4 Ca, edges with 4 Ca, 4 Cr and 4 Mn, and corners with 8 Cr and 8 Mn. Through its 4 C, Cr shares edges with 4 Ca and 4 Mn, and corners with 8 Ca and 4 Cr (Cr–C–Cr 127°). Through its 4 C, Mn shares edges with 4 Ca and 4 Cr, and corners with 8 Ca and 4 Mn (Mn–C–Mn 127°).", "The formation energy is relative to fcc Ca, antiferromagnetic bcc Cr, antiferromagnetic δ-Mn (lower in r²SCAN than its usual form) and graphite.", "The magnetic order is undecided, since the lowest states are too close to rank with confidence."]}, "run_times": {"relaxation_and_ground_state": ["The learned potential PET-OMat, first guess at the structure, which DFT may not use (5 atoms): 7 s on 4 vCPUs (AMD EPYC).", "r²SCAN single point, 17 runs: from 7 s (5 atoms, 147 k-points, spin-polarised) to 32 s (20 atoms, 128 k-points, spin-polarised, light settings) on 4 vCPUs (Intel Xeon), summing to 4.6 min.", "r²SCAN single point, 6 runs (spin-polarised): from 7 s to 31 s (both of those: 20 atoms, 128 k-points, light settings) on 16 vCPUs, summing to 92 s.", "r²SCAN relaxation (5 atoms, 576 k-points, spin-polarised, 8 steps): 30 s on 4 vCPUs (Intel Xeon).", "r²SCAN relaxation, 2 runs (spin-polarised): 16 s (10 atoms, 784 k-points, 5 steps) and 25 s (20 atoms, 144 k-points, 7 steps) on 16 vCPUs (AMD EPYC).", "r²SCAN single point with band energies (10 atoms, 784 k-points, bands at 164 k-points, spin-polarised): 33 s on 16 vCPUs (Intel Xeon).", "Together these used 65 vCPU-minutes."]}}